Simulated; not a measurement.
{"formula": "La4Ga2O", "space_group": "I4/mmm", "property": "optical response and colour of a metal", "method": {"name": "r²SCAN", "program": "dft", "known_error": "In our tests on 21 metals, its reflectance near 633 nm missed the measured one by 4 percentage points in the median, but by 19 to 28 in copper, TiN and AuAl₂, and in an earlier test by 38 in VN."}, "notes": ["The spectrum is that of independent particles, without local fields or spin–orbit coupling. The free electrons' damping isn't calculated, but taken as 0.1 eV. The transitions between bands are smeared by 0.1 eV, and their lifetimes, which would smooth peaks and dips, are left out.", "A reflectance is a flat surface's at normal incidence, and the colour is that of its mirror reflection in daylight. They and ε are means over polarisations. The film is free-standing and has that mean ε, and the sunlight is AM1.5G. The sphere is far smaller than the wavelength, and a value for a range is a mean over photon energy.", "r²SCAN misplaces the f levels of La, so the transitions from or to them are unreliable.", "The lowest plasmon is taken as the first energy at which ε₁ rises through zero with an ε₂ under 2, or under 5 if that zero is sharp. The strongest peak of energy loss can lie far higher. Over 8 eV ε₁ often grazes zero, so the plasmon can be many eV wide, and another zero could have counted. Its energy hasn't been tested against measurement."], "values": {"unscreened_plasma_energy_of_free_electrons_eV": 2.32, "least_unscreened_plasma_energy_over_polarisations_eV": 2.14, "polarisation_of_plasmon_and_onset": "along c", "lowest_plasmon_eV": 11.18, "interband_onset_eV": null, "reflectance_percent": {"450 nm": 50, "550 nm": 51, "633 nm": 52, "650 nm": 51}, "permittivity_at_633_nm": {"ε1": 0.56, "ε2": 17}, "interband_ε2": {"0.5 eV": 38, "0.75 eV": 40, "1 eV": 25, "1.25 eV": 26, "1.5 eV": 23, "2 eV": 17, "3 eV": 8.6, "5 eV": 6.5}, "colour_CIELAB": {"L*": 77, "a*": 1, "b*": 2, "C*": 2}, "sunlight_absorbed_by_an_opaque_piece_percent": 46, "daylight_through_a_10_nm_film_percent": 29, "width_of_hyperbolic_range_eV": 0.0, "absorption_of_a_small_sphere_in_water_um2_per_um3": {"400 to 700 nm": 21, "700 to 1350 nm": 6.2}, "mean_interband_ε2_from_800_to_2500_nm": 30}, "structure": {"cell": {"a": 4.863, "c": 16.47}, "sites": [["La", "4c", 0, 0.5, 0], ["La", "4e", 0, 0, 0.1803], ["Ga", "4e", 0, 0, 0.366], ["O", "2a", 0, 0, 0]], "relaxed_in": "r²SCAN", "starting_structure": "a calculated one from the Alexandria database"}, "ground_state": {"method": "r²SCAN", "program": "dft", "energy_above_hull_meV_per_atom": 71, "magnetic_order": "none"}, "notes_on_the_results": {"notes": ["The free electrons' plasma energy is 2.32 eV (2.1 across c and 2.6 along c). The plasmon is given for light polarised along c, where the crystal conducts best. That polarisation's ε₁ first rises through zero at 0.51 eV, but with an ε₂ of 34 that is too damped to count as a plasmon. The lowest zero that is sharp, or has little loss, is the plasmon at 11.18 eV.", "Up to 8 eV, the mean ε₂ of the transitions between bands has a local peak of 6.8 at 5.3 eV. For light polarised along c, the ε₂ of the transitions between bands is already over 1 at 0.3 eV, the lowest energy that is looked at, so no onset is given. A clear window, in which it stays under 1 just above the plasmon, is looked for only where the plasmon lies under 5 eV.", "At 633 nm, by axis, ε is −2.9 + 17i across c and 7.5 + 19i along c. Depending on the polarisation, it reflects 54% across c and 48% along c, a contrast of 7 points by the unrounded values.", "Between 0.5 and 5 eV, a small sphere of it in water absorbs with its most prominent peak at 4.36 eV, where its cross-section for each volume is 68 μm² per μm³ and ε is −1.2 + 5.3i for the polarisation that absorbs most. The sphere's plasmon needs ε₁ near −3.5 and a small ε₂.", "From 1.56 eV to 2.18 eV, ε₁ is negative for one polarisation and positive for another, and that is the widest of several such stretches. But to count as hyperbolic it has to be larger in size than ε₂ in both, and no such range is 0.05 eV wide. Within that stretch it comes nearest at 2.04 eV, where ε is −4.2 + 15i across c and 6.2 + 21i along c."]}, "run_times": {"this_property": ["r²SCAN single point with independent-particle optics (7 atoms, 392 k-points, 102 empty bands): 21 min on 4 vCPUs (AMD EPYC)."]}}